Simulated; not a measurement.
{"formula": "Li4WO5", "space_group": "P-1", "property": "Seebeck coefficient against doping and temperature", "of": {"carriers": "electrons"}, "method": {"name": "Boltzmann equation at a constant relaxation time, on HSE06's bands with spin–orbit coupling, as our own script fitted them to its levels and r²SCAN's", "program": "The DFT code and BoltzTraP2 26.3.1", "known_error": "In our only tests with gaps over 1 eV in r²SCAN, on three oxides and TiCoSb, whose gaps reach 2.2 eV, it fell short of all 14 measured coefficients, typically by a third."}, "notes": ["BoltzTraP2 interpolated the bands from 381 k-points that symmetry leaves distinct, and misses further points near the edges by about 1 meV.", "Each mass is that of one parabolic band with as many electrons and the same conductivity or Seebeck coefficient.", "The values without an axis are for grains of all orientations side by side. In so low a symmetry the axes are the conductivity's principal ones, which are found anew at each doping and temperature.", "While one sign of carrier conducts, the coefficient depends on how the relaxation time changes with energy, and not on its length. The second set of values has scattering in proportion to the density of states, which in doped crystals missed measurements by more, nearly always falling short, and sometimes had the wrong sign.", "Doping only moves the Fermi level in the static crystal's bands, which is crude at 10²¹ per cm³. Phonon drag and polarons are left out, and whether the crystal can be so doped or so heated isn't calculated.", "The remaining notes are on the crystal's structure and ground state.", "In a wide-gap oxide of Ti, V, Nb, Ta, Mo or W, the gap in r²SCAN is typically 0 to 15% below the measured edge of absorption, by our tests."], "caution": "Some of these results are doubtful; see the notes after them.", "structure": {"cell": {"a": 5.059, "b": 5.094, "c": 7.703, "alpha": 108.5, "beta": 101.8, "gamma": 101.29}, "sites": [["Li", "1a", 0, 0, 0], ["Li", "1f", 0.5, 0, 0.5], ["Li", "2i", 0.0703, 0.1929, 0.6977], ["Li", "2i", 0.1945, 0.3846, 0.3893], ["Li", "2i", 0.2788, 0.5965, 0.0982], ["W", "2i", 0.3917, 0.7795, 0.7821], ["O", "2i", 0.0737, 0.6094, 0.8451], ["O", "2i", 0.1663, 0.8118, 0.5722], ["O", "2i", 0.2779, 0.0107, 0.249], ["O", "2i", 0.3684, 0.1752, 0.9583], ["O", "2i", 0.4494, 0.4313, 0.664]], "relaxed_in": "r²SCAN", "starting_structure": "a calculated one from the Open Quantum Materials Database"}, "values": {"net_doping_per_cm3": [1e+18, 1e+19, 1e+20, 1e+21], "seebeck_coefficient_microvolt_per_K": {"300 K": [-742, -544, -345, -149], "600 K": [-789, -590, -392, -191], "900 K": [-815, -616, -418, -218]}, "seebeck_coefficient_with_scattering_by_density_of_states_microvolt_per_K": {"300 K": [-712, -514, -317, -131], "600 K": [-770, -572, -373, -174], "900 K": [-798, -599, -401, -200]}, "seebeck_coefficient_by_axis_microvolt_per_K": {"best conducting": {"300 K": [-740, -542, -344, -149], "600 K": [-788, -589, -391, -190], "900 K": [-812, -614, -415, -215]}, "second": {"300 K": [-738, -540, -341, -147], "600 K": [-787, -589, -390, -190], "900 K": [-813, -615, -416, -216]}, "third": {"300 K": [-750, -552, -353, -153], "600 K": [-793, -594, -396, -195], "900 K": [-821, -622, -424, -225]}}, "conductivity_over_relaxation_time_1e18_per_ohm_m_s": {"300 K": [0.0078, 0.078, 0.78, 7.2], "600 K": [0.0057, 0.057, 0.57, 5.3], "900 K": [0.0041, 0.041, 0.41, 3.8]}, "conductivity_over_relaxation_time_by_axis_1e18_per_ohm_m_s": {"best conducting": {"300 K": [0.01, 0.1, 1.0, 9.5], "600 K": [0.0076, 0.076, 0.75, 7.0], "900 K": [0.0054, 0.054, 0.54, 5.0]}, "second": {"300 K": [0.0076, 0.076, 0.75, 6.9], "600 K": [0.0054, 0.054, 0.54, 5.0], "900 K": [0.0039, 0.039, 0.39, 3.6]}, "third": {"300 K": [0.0055, 0.055, 0.54, 5.1], "600 K": [0.0042, 0.042, 0.42, 3.9], "900 K": [0.0031, 0.031, 0.31, 2.9]}}, "fermi_level_above_the_conduction_band_bottom_eV": {"300 K": [-0.17, -0.11, -0.04, 0.03], "600 K": [-0.38, -0.26, -0.14, -0.01], "900 K": [-0.62, -0.44, -0.26, -0.07]}, "conductivity_mass_in_electron_masses": {"300 K": [3.6, 3.6, 3.6, 3.9], "600 K": [4.9, 4.9, 4.9, 5.3], "900 K": [6.8, 6.8, 6.9, 7.4]}, "seebeck_mass_in_electron_masses": {"300 K": [6.8, 6.8, 6.8, 6.1], "600 K": [4.9, 4.9, 4.9, 4.4], "900 K": [4.0, 4.0, 4.0, 3.7]}, "highest_power_factor_over_relaxation_time_1e10_W_per_m_K2_s": {"300 K": 17, "600 K": 19, "900 K": 18}, "doping_at_that_power_factor_per_cm3": {"300 K": 7e+20, "600 K": 1e+21, "900 K": 1e+21}, "seebeck_coefficient_at_that_power_factor_microvolt_per_K": {"300 K": -178, "600 K": -195, "900 K": -218}, "gap_of_these_bands_eV": 5.02}, "ground_state": {"method": "r²SCAN", "program": "dft", "energy_above_hull_meV_per_atom": 0, "magnetic_order": "none"}, "notes_on_the_results": {"notes": ["The bands are r²SCAN's, corrected by a fit to HSE06's own levels at 44 k-points. Near the edges the fit misses a point that is left out of it by about 6 meV, on average.", "The bands have a gap of 5.02 eV, against a gap of 3.92 eV in r²SCAN with spin–orbit coupling.", "Within 0.3 eV of their bottom, the conduction bands have minima at a point near k = (0.32, −0.45, 0.28) (2 valleys), at the zone-boundary point k = (0.5, −0.5, 0) (one valley, 0.17 eV higher) and at the zone-boundary point k = (0.5, −0.5, 0.5) (one valley, 0.29 eV higher). Here k is in the reciprocal axes of the conventional cell. Valleys with a barrier of under 15 meV between them count as one.", "The highest power factor is sought among the dopings of 10¹⁷ to 10²¹ per cm³ that give the coefficient the carriers' own sign, and leave the Fermi level within 0.5 eV of the gap. At 900 K it is still rising at one of those limits.", "The remaining notes are on the crystal's structure and ground state.", "Learned potentials relaxed some other structures of this formula and put them higher, and DFT didn't calculate them, so one may still be lower."]}, "run_times": {"this_property": ["r²SCAN+SOC single point with band energies, 6 runs (20 atoms, 72 k-points): from 21 s (bands at 47 k-points) to 32 s (bands at 109 k-points) on 16 vCPUs, summing to 2.5 min.", "Gaussian-process model of a hybrid's correction to the bands, 3 runs: 4 to 5 s each on 4 vCPUs (AMD EPYC), summing to 13 s.", "HSE06+SOC single point with band energies, 2 runs (20 atoms, 24 k-points, light settings): 67 s (bands at 18 k-points) and 2.3 min (bands at 12 k-points) on 16 vCPUs.", "BoltzTraP2, band interpolation and Boltzmann transport (20 atoms, 17 bands, 381 irreducible k-points): 11 s on 4 vCPUs (AMD EPYC).", "BoltzTraP2, band interpolation and search for valleys (20 atoms, 17 bands, 381 irreducible k-points): 4 s on 4 vCPUs (AMD EPYC).", "Together these used 96 vCPU-minutes."]}}